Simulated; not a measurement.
{"formula": "FeI2", "space_group": "C2/m", "property": "relaxed structure and ground state", "method": {"name": "r²SCAN+U+rVV10 (U = 2.5 eV on Fe)", "program": "dft", "spin_orbit_shift_from": {"band gap": "r²SCAN+U+rVV10+SOC", "formation energy": "r²SCAN+U+rVV10+SOC"}, "in_general": "The crystal is relaxed with density functional theory in a plane-wave PAW code, using r²SCAN+U+rVV10, with spin. That is r²SCAN, a meta-GGA functional, with the nonlocal rVV10 term for dispersion forces and Dudarev's U of 1.4 eV on Ti, 1 eV on V, 1 eV on Cr, 1.7 eV on Mn, 2.5 eV on Fe, 2.3 eV on Co, 2.4 eV on Ni, 2.7 eV on Mo and 3 eV on W. DFT starts from a learned potential's guess (PET-MAD or PET-OMat) where that lies near the starting structure, and from the starting structure too where the guess goes far. A few collinear magnetic orders are tried wherever a moment survives, and the relaxation keeps the starting symmetry unless such an order, or an order of the orbitals, lowers it. All this is at 0 K, for perfectly ordered crystals, without zero-point energy or spin–orbit coupling. Each U acts on the metal's d orbitals, made orthogonal to its neighbours' orbitals. Shinagawa et al. fitted the values to oxides' enthalpies and cathodes' voltages (2026, arXiv:2611.35542), and we refitted V's and Fe's to measured enthalpies, since theirs act on other orbitals and are too strong on these. With a U the d electrons can settle in several states. So where a magnetic ion's electrons have a choice of orbitals, or a magnet has little or no gap, the DFT code searches for the lowest state within the cell. Where its orbitals have less symmetry than the crystal, the atoms are free to follow. Bonding puts some charge into orbitals that are formally empty, most often under 0.4 of an electron for each orbital and spin, but up to about 0.75 in those that point at the anions around trivalent or tetravalent Mn or Ni. So a d shell's printed occupations add up to more than its ion's count, by about 0.3 for a divalent ion in an oxide, 1 for a trivalent one, 2 for a tetravalent one, and 2 to 4.5 where it is formally empty.", "caveats": ["The reference energies of O₂, F₂, Cl₂ and each metal with a U, and most values of U, were fitted to measured formation enthalpies, which may have included this crystal's.", "Iron's U was chosen here to suit measured enthalpies, one measured voltage and the measured band gap of Fe₂O₃."]}, "caution": "Some of these results are doubtful; see the notes after them.", "values": {"volume_Å3_per_atom": 32.34, "density_g_per_cm3": 5.3, "formation_energy_eV_per_atom": -0.431, "band_gap_eV": 2.25, "least_direct_gap_eV": 2.49, "formation_energy_with_spin_orbit_eV_per_atom": -0.414, "band_gap_with_spin_orbit_eV": 2.15, "magnetic_order": "antiferromagnetic", "net_spin_moment_μB_per_formula_unit": 0.0, "largest_atomic_spin_moment_μB": 3.63}, "structure": {"cell": {"a": 6.956, "b": 4.119, "c": 6.773, "beta": 90.52}, "sites": [["Fe", "2a", 0, 0, 0], ["I", "4i", 0.3328, 0, 0.2397]], "relaxed_in": "r²SCAN+U+rVV10 (U = 2.5 eV on Fe)", "starting_structure": "a calculated one from the Materials Project", "before_relaxation": {"space_group": "P-3m1", "cell": {"a": 4.038, "c": 7.041}, "sites": [["Fe", "1a", 0, 0, 0], ["I", "2d", "1/3", "2/3", 0.2272]]}}, "measured": ["Measured at an unlisted temperature, in space group P-3m1: a = 4.040 Å and c = 6.750 Å (Wyckoff, Crystal Structures, volume 1, 1963; COD 9009103). The relaxed volume is 1.7% larger. Only the cell is compared, since that entry's coordinates are uncertain. The relaxed crystal is less symmetric than the measured one: its cell's shape differs by strains of up to 1.4%."], "notes_on_the_results": {"notes": ["Relaxed FeI₂: space group C2/m, 3 atoms in the primitive cell, 32.34 Å³ per atom, 5.30 g/cm³", "The crystal began in space group P-3m1 with 3 atoms in the primitive cell, and lost some of that symmetry.", "Neighbours: Fe has 6 I (2 at 2.82 and 4 at 2.88 Å) [FeI₆ octahedron]. I has 3 Fe (1 at 2.82 and 2 at 2.88 Å).", "The strongest bonds, judged by their lengths, form layers, and the shortest contact between those is I–I at 4.21 Å.", "Formation energy: −0.431 eV per atom, from Fe's fitted energy and solid I₂ (space group Cmce).", "Magnetism: antiferromagnetic, with no net moment. Spins are opposed in all of the Fe–Fe pairs at 4.04 Å and in none at 4.12 Å. The spins form alternating (100) layers, 3.5 Å apart. The moments within atomic spheres, whose radii are about 0.4 of each atom's shortest bond and so grow with it, are Fe ±3.63 μB.", "This is the lowest state found from nine collinear starts. On the structure relaxed from parallel spins, rougher runs with fewer k-points give the states these energies in meV per Fe, by the share of Fe–Fe pairs that are opposed: none at 4.03 Å, none at 4.08 Å, all at 6.79 Å and none at 7.10 Å, −3.2; all at 4.03 Å, half at 4.08 Å, all at 6.79 Å and none at 7.10 Å, −2.9; all at 4.03 Å, half at 4.08 Å, none at 6.79 Å and none at 7.10 Å, −2.4; this order (all at 4.03 Å, half at 4.08 Å, none at 6.79 Å and all at 7.10 Å), −2.0; parallel, 0. With each relaxed and with the full k-points, this state lies 4.2 meV per Fe below parallel spins. The order that is lowest in the list ends 1.3 meV per Fe above this one. In the rougher runs, another order has nearly this one's energy, and a gap in r²SCAN+U+rVV10 that is about 0.4 eV narrower. The list leaves out further states, from −1.1 up.", "Occupations of the d shells' natural orbitals, out of 1 for each spin, with U = 2.5 eV on Fe: Fe, majority 1.00 × 5 and minority 0.99, 0.20, 0.10, 0.03 × 2.", "These electrons may settle in several states, and this is the lowest that a search found in this cell. Their orbitals have less symmetry than the starting structure, and the atoms were free to follow. A run that starts from free atoms' orbitals, with high parallel spins, ends instead in a metal. That lies 209 meV per atom above the lowest state that a search of the orbitals finds, with both on a starting guess that a learned potential had relaxed and DFT hadn't.", "Band gap (r²SCAN+U+rVV10): 2.25 eV, indirect. The least direct gap is 2.49 eV. That is in the zone of the magnetic cell, which is twice as large as the crystal's primitive cell and folds its bands.", "Band gap in r²SCAN+U+rVV10, with spin–orbit coupling: 2.15 eV, against 2.25 eV without it.", "Spin moments in μB with the coupling (and without it, on the same k-mesh), given without their signs, and started from the ground state's own along c: Fe 3.63 (3.63). Orbital moments aren't counted.", "In r²SCAN+U+rVV10 the coupling raises the formation energy by 0.017 eV per atom, to −0.414."]}, "run_times": {"this_calculation": ["r²SCAN+U+rVV10 single point, 12 runs (3 atoms, spin-polarised): from 5 s (60 k-points, light settings) to 26 s (144 k-points) on 4 vCPUs, summing to 2.2 min.", "r²SCAN+U+rVV10 search for the lowest filling of the orbitals, 3 runs (spin-polarised, light settings): from 16 s (3 atoms, 30 k-points) to 79 s (6 atoms, 16 k-points) on 4 vCPUs (AMD EPYC), summing to 2.9 min.", "r²SCAN+U+rVV10 single point, 15 runs: from 3 s (3 atoms, 60 k-points, light settings) to 29 s (6 atoms, 36 k-points, spin-polarised, light settings) on 4 vCPUs, summing to 2.7 min.", "r²SCAN+U+rVV10 relaxation, 3 runs (3 atoms, spin-polarised): from 43 s (96 k-points, 5 steps) to 3.0 min (144 k-points, 11 steps) on 4 vCPUs (AMD EPYC), summing to 5.2 min.", "r²SCAN+U+rVV10 relaxation (3 atoms, 384 k-points, spin-polarised, 5 steps): 38 s on 16 vCPUs (Intel Xeon).", "r²SCAN+U+rVV10 relaxation, 2 runs (6 atoms, 192 k-points, spin-polarised): 10 s (5 steps) and 68 s (10 steps) on 16 vCPUs (AMD EPYC).", "r²SCAN+U+rVV10 single point with band energies, 2 runs (6 atoms, 192 k-points, spin-polarised): 16 s (bands at 154 k-points) and 21 s (bands at 52 k-points) on 16 vCPUs.", "r²SCAN+U+rVV10+SOC single point with band energies, 2 runs (6 atoms, 32 k-points): 43 s (bands at 11 k-points) and 6.7 min (with a search for the band edges over many further k-points) on 16 vCPUs.", "Together these used 3.5 vCPU-hours."]}}